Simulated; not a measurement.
{"material": "amorphous B₀.₈Hf₀.₂O₁.₆ on 4H-SiC", "family": "amorphous insulators on GaN and silicon carbide", "design": {"channel": "4H-SiC", "host": "B", "guest": "Hf", "share": 0.2, "nitrogen": 0}, "what": "one cell of amorphous B₀.₈Hf₀.₂O₁.₆", "formula": "Hf9B36O72", "method": "Quenched from the melt with the learned potential PET-MAD, which also gave the vibrations, and relaxed with its cell in r²SCAN (our DFT code). The gap with vibrations is from one snapshot, so its difference from the gap at rest is noisy. A gap is at Γ. It passes over one filled level for every 20 anions, and up to as many empty ones that are spread over fewer than ten atoms. The optical permittivity is from r²SCAN in VASP.", "check_against_measurements": {"summary": "Barriers for holes were compared with 18 photoemission values from three groups, mostly of simple oxides on GaN. A change of insulator within one group's values was 0.63 eV off, against 1.03 eV for predicting no change, but among the metal oxides alone it was hardly better than predicting no change. Barriers for electrons failed the same check (1.6 eV off, no better than no change), and oxynitrides, the interface's own dipole and the other properties are unchecked.", "properties": {"barrier for holes": {"bar": "missed, with an error in a change of 0.63 eV, where 0.5 was allowed and predicting no change gives 1.03", "least_change_taken_as_resolved": "0.65 eV"}}, "failed": {"barrier for electrons": "an error in a change of 1.63 eV, against a bar of 0.50 and 1.60 for predicting no change"}}, "known_limit": "Against 12 measured cases on GaN and SiC, ten of this method's conduction edges were within about 0.8 eV, as often high as low. MgO's was about 3 eV too low, and that of an oxide of Al and Ti 1.5 eV too high. So a change in the barrier for electrons between insulators was no better than predicting none.", "caveats": ["By our own rule, a cell is partly crystallised if its cations' strongest Bragg peak is over half a perfect crystal's. Glassy ones have 0.15 to 0.4 of it, and some lie between.", "The hybrid's gaps of these glasses can miss those of real films by about 2 eV either way. Silica's is 9.9 eV against a measured 8.9 (Afanas'ev and Stesmans, 2000), and MgO's barriers on GaN are 2.3 eV for holes and 0.1 for electrons, against a measured 1.2 and 2.8 (Supardan and colleagues, 2019)."], "quench_ps": 14.1, "partly_crystallised": false, "density_g_cm3": 3.218, "optical_permittivity_zz": 2.346, "gap_ev": {"r2scan": 5.816, "hse06": 6.674, "dielectric_dependent_pbe0": 9.239, "dielectric_dependent_pbe0_with_vibrations": 8.927}, "cations": {"B": {"anions_around": 3.0, "median_bond_angstrom": 1.366}, "Hf": {"anions_around": 5.667, "median_bond_angstrom": 2.029}}, "largest_force_left_ev_angstrom": 0.043, "structure_from_learned_potential": {"lattice_angstrom": [[11.804, 0.0, 0.0], [0.0, 11.804, 0.0], [0.0, 0.0, 11.804]], "sites_fractional": [["O", 0.2788, 0.6136, 0.7857], ["B", 0.5852, 0.0359, 0.1625], ["O", 0.6977, 0.6771, 0.3226], ["O", 0.4555, 0.561, 0.7064], ["B", 0.3803, 0.641, 0.7297], ["O", 0.1788, 0.0197, 0.8748], ["Hf", 0.9692, 0.5884, 0.666], ["Hf", 0.5893, 0.4113, 0.9668], ["B", 0.2431, 0.0914, 0.3224], ["O", 0.6328, 0.3994, 0.6215], ["O", 0.2498, 0.8529, 0.7869], ["B", 0.5696, 0.2264, 0.0885], ["O", 0.2493, 0.1342, 0.0151], ["B", 0.2172, 0.5851, 0.523], ["O", 0.2861, 0.3418, 0.7036], ["O", 0.2346, 0.2999, 0.1312], ["B", 0.1747, 0.6044, 0.7437], ["B", 0.8765, 0.8113, 0.8369], ["O", 0.1876, 0.6586, 0.4436], ["Hf", 0.2891, 0.7871, 0.122], ["O", 0.3803, 0.4408, 0.3361], ["O", 0.5125, 0.3242, 0.0895], ["O", 0.4166, 0.6346, 0.3089], ["O", 0.835, 0.9643, 0.3284], ["O", 0.5761, 0.943, 0.0921], ["B", 0.7205, 0.7406, 0.9463], ["O", 0.8631, 0.7168, 0.7642], ["O", 0.5388, 0.9417, 0.6036], ["B", 0.6461, 0.4291, 0.3207], ["O", 0.5139, 0.3424, 0.83], ["O", 0.7368, 0.3659, 0.8606], ["B", 0.1764, 0.9442, 0.7894], ["O", 0.2009, 0.3785, 0.3946], ["O", 0.1005, 0.2651, 0.6938], ["O", 0.5395, 0.7806, 0.383], ["O", 0.2458, 0.1832, 0.5858], ["O", 0.9183, 0.2367, 0.0549], ["B", 0.455, 0.5256, 0.3127], ["B", 0.0016, 0.314, 0.7165], ["O", 0.9939, 0.2778, 0.2362], ["O", 0.4906, 0.5469, 0.9721], ["Hf", 0.4456, 0.3947, 0.6932], ["B", 0.7414, 0.1586, 0.6093], ["B", 0.5819, 0.3656, 0.5191], ["O", 0.4738, 0.3316, 0.5338], ["B", 0.0873, 0.9676, 0.3727], ["B", 0.7563, 0.4986, 0.1641], ["Hf", 0.1008, 0.4006, 0.2634], ["O", 0.6456, 0.7669, 0.028], ["O", 0.0239, 0.5341, 0.3161], ["O", 0.5622, 0.5003, 0.2834], ["O", 0.1994, 0.9888, 0.3629], ["B", 0.8044, 0.6675, 0.2763], ["O", 0.9599, 0.4134, 0.6586], ["O", 0.6586, 0.0318, 0.2539], ["B", 0.6514, 0.7547, 0.3962], ["B", 0.2464, 0.4119, 0.0866], ["O", 0.8187, 0.5966, 0.1871], ["O", 0.1502, 0.7493, 0.2009], ["O", 0.2286, 0.1148, 0.2109], ["O", 0.0735, 0.6131, 0.7972], ["B", 0.7791, 0.6345, 0.7869], ["B", 0.6546, 0.8589, 0.0982], ["O", 0.9482, 0.6883, 0.5364], ["B", 0.2436, 0.1835, 0.1189], ["B", 0.4335, 0.9866, 0.5877], ["O", 0.7983, 0.5453, 0.717], ["O", 0.4181, 0.0864, 0.5338], ["O", 0.5272, 0.1314, 0.1413], ["O", 0.1007, 0.9564, 0.7007], ["Hf", 0.8104, 0.2257, 0.9318], ["O", 0.8129, 0.8108, 0.9321], ["Hf", 0.8836, 0.8326, 0.4754], ["O", 0.7991, 0.2458, 0.5695], ["B", 0.6391, 0.9901, 0.6275], ["B", 0.2957, 0.4392, 0.4139], ["O", 0.7045, 0.6502, 0.8718], ["O", 0.7415, 0.8659, 0.177], ["O", 0.0135, 0.0563, 0.3497], ["O", 0.7176, 0.8086, 0.4739], ["O", 0.6935, 0.0665, 0.557], ["B", 0.4573, 0.7438, 0.3085], ["O", 0.171, 0.4827, 0.1355], ["B", 0.9119, 0.0502, 0.2971], ["B", 0.3823, 0.5517, 0.0076], ["O", 0.741, 0.424, 0.2557], ["B", 0.3208, 0.1451, 0.5075], ["O", 0.9221, 0.9225, 0.6121], ["B", 0.7423, 0.954, 0.2526], ["O", 0.2999, 0.1598, 0.3936], ["O", 0.1531, 0.5854, 0.6255], ["O", 0.7831, 0.064, 0.8878], ["O", 0.95, 0.8923, 0.8103], ["B", 0.7305, 0.061, 0.7884], ["O", 0.4064, 0.818, 0.2373], ["O", 0.9212, 0.2712, 0.7885], ["B", 0.9328, 0.2129, 0.1663], ["O", 0.8924, 0.7314, 0.3194], ["O", 0.3974, 0.7504, 0.695], ["O", 0.7205, 0.476, 0.0603], ["O", 0.2628, 0.9293, 0.0365], ["Hf", 0.782, 0.3642, 0.698], ["O", 0.3414, 0.9329, 0.6322], ["O", 0.3011, 0.5066, 0.5121], ["B", 0.3308, 0.8435, 0.705], ["O", 0.6859, 0.9689, 0.734], ["O", 0.6418, 0.3723, 0.4207], ["B", 0.2132, 0.2666, 0.6604], ["O", 0.3256, 0.4466, 0.0128], ["O", 0.045, 0.8638, 0.4016], ["O", 0.8811, 0.1145, 0.2081], ["B", 0.2332, 0.0237, 0.979], ["O", 0.6692, 0.2241, 0.0255], ["Hf", 0.0675, 0.6928, 0.3307], ["B", 0.9904, 0.9253, 0.7041], ["O", 0.3335, 0.6518, 0.0407], ["O", 0.7214, 0.1661, 0.7294]]}, "structure_after_r2scan": {"lattice_angstrom": [[12.119, -0.008, 0.133], [-0.008, 11.72, -0.076], [0.133, -0.076, 11.436]], "sites_fractional": [["O", 0.2557, 0.6082, 0.7931], ["B", 0.5936, 0.0361, 0.1672], ["O", 0.7111, 0.6723, 0.3237], ["O", 0.4338, 0.5512, 0.7265], ["B", 0.3539, 0.6286, 0.7301], ["O", 0.1957, 0.0216, 0.8668], ["Hf", 0.9639, 0.5909, 0.6563], ["Hf", 0.5981, 0.4108, 0.972], ["B", 0.2523, 0.0951, 0.3262], ["O", 0.6229, 0.3992, 0.6265], ["O", 0.2307, 0.846, 0.7645], ["B", 0.577, 0.2267, 0.0933], ["O", 0.2704, 0.1343, 0.0104], ["B", 0.2118, 0.5866, 0.5229], ["O", 0.2884, 0.3268, 0.7217], ["O", 0.2377, 0.3032, 0.1241], ["B", 0.1557, 0.6003, 0.7481], ["B", 0.88, 0.8058, 0.8397], ["O", 0.1915, 0.67, 0.4493], ["Hf", 0.2971, 0.7901, 0.1253], ["O", 0.3846, 0.4415, 0.334], ["O", 0.5263, 0.3277, 0.1046], ["O", 0.4187, 0.6382, 0.3196], ["O", 0.8392, 0.9762, 0.334], ["O", 0.5852, 0.9382, 0.0999], ["B", 0.7261, 0.7339, 0.9518], ["O", 0.8591, 0.7194, 0.7556], ["O", 0.5225, 0.9358, 0.6249], ["B", 0.6421, 0.4328, 0.3205], ["O", 0.5171, 0.3318, 0.842], ["O", 0.7371, 0.3654, 0.8512], ["B", 0.1733, 0.9472, 0.7798], ["O", 0.2055, 0.3744, 0.3782], ["O", 0.0998, 0.2866, 0.689], ["O", 0.5531, 0.7805, 0.3759], ["O", 0.2369, 0.1929, 0.5745], ["O", 0.9146, 0.2368, 0.039], ["B", 0.4571, 0.5288, 0.3161], ["B", 0.9948, 0.3177, 0.703], ["O", 0.9903, 0.2897, 0.2212], ["O", 0.5035, 0.5482, 0.9815], ["Hf", 0.4418, 0.3841, 0.7092], ["B", 0.7262, 0.1474, 0.6155], ["B", 0.572, 0.3649, 0.5219], ["O", 0.4669, 0.3305, 0.5391], ["B", 0.0846, 0.9821, 0.3734], ["B", 0.7646, 0.499, 0.1643], ["Hf", 0.1014, 0.4057, 0.2539], ["O", 0.6544, 0.7587, 0.0397], ["O", 0.0348, 0.5403, 0.3224], ["O", 0.5633, 0.5078, 0.2853], ["O", 0.194, 0.0023, 0.3706], ["B", 0.8166, 0.6666, 0.2763], ["O", 0.9502, 0.4145, 0.6432], ["O", 0.6672, 0.0402, 0.2583], ["B", 0.6609, 0.7539, 0.3936], ["B", 0.2523, 0.4153, 0.0796], ["O", 0.8346, 0.5912, 0.1869], ["O", 0.1597, 0.7543, 0.2058], ["O", 0.2379, 0.1224, 0.213], ["O", 0.0542, 0.6106, 0.7993], ["B", 0.7759, 0.6375, 0.7764], ["B", 0.6621, 0.8546, 0.1088], ["O", 0.9578, 0.6997, 0.5296], ["B", 0.255, 0.1869, 0.1158], ["B", 0.4237, 0.983, 0.5961], ["O", 0.7918, 0.5505, 0.6983], ["O", 0.413, 0.0948, 0.5696], ["O", 0.5349, 0.1293, 0.1425], ["O", 0.092, 0.9722, 0.7014], ["Hf", 0.8071, 0.2184, 0.9178], ["O", 0.8195, 0.801, 0.9401], ["Hf", 0.8829, 0.8435, 0.4749], ["O", 0.7766, 0.2356, 0.5666], ["B", 0.6244, 0.979, 0.64], ["B", 0.2946, 0.4374, 0.4065], ["O", 0.7055, 0.649, 0.8684], ["O", 0.7467, 0.8675, 0.1874], ["O", 0.0142, 0.0703, 0.3456], ["O", 0.7219, 0.8124, 0.474], ["O", 0.674, 0.056, 0.5648], ["B", 0.4635, 0.7461, 0.3121], ["O", 0.1723, 0.4864, 0.1215], ["B", 0.9146, 0.0611, 0.2956], ["B", 0.3956, 0.5532, 0.0118], ["O", 0.7389, 0.4284, 0.2587], ["B", 0.3258, 0.1471, 0.5159], ["O", 0.9158, 0.9328, 0.6191], ["B", 0.7479, 0.9615, 0.2594], ["O", 0.3265, 0.1463, 0.3956], ["O", 0.1419, 0.5797, 0.6253], ["O", 0.7844, 0.0469, 0.895], ["O", 0.9573, 0.8835, 0.8157], ["B", 0.7281, 0.0419, 0.7967], ["O", 0.4103, 0.8211, 0.2436], ["O", 0.9149, 0.2656, 0.7698], ["B", 0.9313, 0.2191, 0.1541], ["O", 0.8989, 0.7366, 0.3169], ["O", 0.3641, 0.7277, 0.6673], ["O", 0.7304, 0.4772, 0.0571], ["O", 0.2754, 0.9282, 0.0306], ["Hf", 0.7762, 0.3683, 0.6855], ["O", 0.331, 0.917, 0.6047], ["O", 0.2893, 0.5037, 0.5094], ["B", 0.309, 0.8284, 0.6785], ["O", 0.678, 0.9516, 0.7427], ["O", 0.6314, 0.3715, 0.42], ["B", 0.2108, 0.2693, 0.6632], ["O", 0.3396, 0.448, 0.0137], ["O", 0.0418, 0.8779, 0.4012], ["O", 0.8834, 0.1211, 0.2027], ["B", 0.2498, 0.0237, 0.9723], ["O", 0.6719, 0.2241, 0.0217], ["Hf", 0.0715, 0.702, 0.3383], ["B", 0.9877, 0.9309, 0.7082], ["O", 0.3453, 0.6543, 0.0419], ["O", 0.7201, 0.1496, 0.7406]]}, "run_times": ["r²SCAN and HSE06 on the channel's crystal in our DFT code (8 atoms): 8 s on 16 vCPUs (Intel Xeon).", "melt, quench and vibrations of the glass with PET-MAD, 6 runs (117 atoms): 2,475 to 3,810 s each on 4 vCPUs (AMD EPYC).", "r²SCAN relaxation of the glass in our DFT code, 6 runs (117 atoms): 193 to 796 s each on 16 vCPUs (AMD EPYC).", "levels of the glass in our DFT code, once with HSE06 and twice with dielectric-dependent PBE0, 6 runs (117 atoms): 282 to 565 s each on 16 vCPUs (AMD EPYC, Intel Xeon).", "melt and quench of the insulator on the channel with PET-MAD, 10 runs (297 atoms): 1,082 to 5,995 s each on 16 vCPUs (AMD EPYC).", "r²SCAN relaxation of the stack in our DFT code, 10 runs (393 atoms): 210 to 457 s each on 16 vCPUs (AMD EPYC, Intel Xeon)."]}